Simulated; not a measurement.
{"material": "amorphous SiO₂/largely crystalline HfO₂ with an oxide layer of 50% Gd and 50% Zr", "family": "dipole layers between amorphous silica and largely crystalline hafnia", "design": {"dopant": "Gd", "codopant": "Zr", "share": 50}, "added_cations_1e14_per_cm2": {"Gd": 3.63, "Zr": 3.63}, "method": "Learned potentials made this structure. NEP89 quenched the two films, and PET-MAD relaxed them, and then, with every mass set to 25 u, melted the middle of the stack at 5000 K, held it at 3200 K for 4.5 ps, cooled it to 1400 K in 9 ps and then to 100 K, and relaxed it. r²SCAN in VASP at 420 eV (PAW, Γ point, dipole correction) then relaxed it for up to 12 steps, towards 0.12 eV/Å. Atoms tagged 0 stayed where the potentials put them, and those tagged 2 moved as one body. A threshold shift is the vacuum step of a blank, which is the same stack with a layer of HfO₂, less this stack's. The learned potential is poor for open 4f shells, so it melted Y in place of Gd, and only the DFT relaxation tells the two apart. There Gd is trivalent, with its 4f electrons held in the core, so their levels are left out of the gap. Our DFT code has no PAW file of Eu, Gd or Yb with 4f in the core, so VASP calculated these cells. The undoped ones are our DFT code's.", "check_against_measurements": "This method missed its check: for six elements, differences between mean shifts were 0.32 V off, where 0.25 was allowed and predicting no change gives 0.44. That supports a large change's direction, and not its size. The other quantities are unchecked. Measured with Gd alone, in other stacks: about −0.35 V from a cap of unknown dose, though +0.11 V without the gate's silicon overlayer (Caraveo-Frescas et al., Applied Physics Letters, 2012). No measured shift was compared for Zr.", "limits": "There is no silicon channel, gate metal or fixed charge, and the layer was put at the interface by hand. The potentials have no explicit long-range electrostatics. PET-MAD's energies favour large dipoles more than r²SCAN's do, so it probably exaggerates differences between layers. The slab's free faces can set its gap. The melt's height is fixed by an assumed volume for each oxide, which the added thickness mostly repeats.", "note": "This is one small glass. Its step scatters from glass to glass by 0.6 to 1.2 V, depending on the layer, so only the mean of many is a prediction. A state's shares are of its weight inside VASP's PAW spheres, and another division would give other shares.", "zero_of_the_shifts": "The blank only adds HfO₂ to HfO₂, which should shift nothing, yet its vacuum step lies 0.26 ± 0.05 V from that of the stack with no layer, for an unknown cause. So the zero of these shifts is unsure by about that much, and those from the blank were mostly more negative than the measured ones. This layer's mean shift is negative from the blank and positive from the stack with no layer, so the calculation doesn't show which way it moves a threshold.", "threshold_shift_of_all_cells_V": {"mean": -0.202, "standard_error": 0.063, "cells": 128, "mean_from_the_stack_with_no_layer": 0.063}, "r2SCAN": {"vacuum_step_hafnia_less_silica_eV": -0.958, "slab_gap_eV": 3.866, "highest_filled_state_shares": {"O": 0.95, "Si": 0.0, "Hf": 0.05, "Gd": 0.0, "Zr": 0.0}, "lowest_empty_state_shares": {"O": 0.13, "Si": 0.0, "Hf": 0.08, "Gd": 0.08, "Zr": 0.7}, "threshold_shift_V": -0.586, "largest_force_left_eV_per_angstrom": 0.608, "dopants": {"Gd": {"effective_coordination_number": 5.58, "oxygen_bond_angstrom": 2.34, "share_of_its_oxygens_on_Si": 0.53, "share_of_its_oxygens_on_Hf": 0.42}, "Zr": {"effective_coordination_number": 5.58, "oxygen_bond_angstrom": 2.093, "share_of_its_oxygens_on_Si": 0.33, "share_of_its_oxygens_on_Hf": 0.56}}, "Si_O_Si_bridges": 39, "oxygens_on_one_Si": 18, "O_O_bonds": 0}, "structure_from_the_learned_potentials": {"cell_angstrom": [10.5, 10.5, 29.0], "elements": "O Si Si Si O O O Si O O O O O O O Si O O Si Si O O Si O O Si O O Si O Si O Si O Si O O O Si O O O O O Si Si O O O Si O O O O Si O O Si O O O O O Si O Si O Si Si Si O O O O O Hf O Hf O O Hf Hf Hf Hf Hf O O O Hf O O O O Hf O Hf O O O O O O O O O O O O O Hf O Hf Hf O Hf Hf O O O O Hf Hf O O O Hf O O Hf O Hf Hf Hf O O O Hf O O O O Hf O O O Gd O Zr O O O O Zr Gd O Zr O O Gd Zr O O O O O Gd", "tags": "1110101001101010110001001000111010000111111011110110101010000101001110101111211111112121212222212212122212221221222111112111222111222211221221211111111111111111111111", "positions_angstrom": [[1.56, 8.893, 13.251], [7.284, 9.81, 10.124], [4.934, 7.184, 14.543], [6.634, 8.382, 7.344], [5.452, 0.313, 12.973], [3.826, 2.789, 8.659], [6.238, 0.482, 10.478], [9.465, 2.589, 8.112], [0.504, 2.255, 7.648], [8.823, 10.331, 10.124], [9.518, 9.13, 17.528], [0.215, 10.23, 7.605], [7.29, 8.756, 11.387], [9.564, 5.928, 5.924], [3.98, 9.643, 11.149], [0.152, 10.073, 5.97], [10.078, 6.683, 14.453], [9.363, 1.656, 15.072], [8.408, 1.641, 5.675], [4.251, 2.934, 7.119], [5.741, 6.997, 7.346], [10.117, 1.137, 12.046], [5.97, 5.375, 7.267], [7.142, 5.053, 6.203], [6.574, 4.36, 13.878], [5.689, 0.572, 5.937], [8.088, 7.968, 6.801], [10.138, 7.206, 8.235], [1.455, 4.818, 11.277], [4.725, 4.318, 10.638], [6.185, 4.901, 10.324], [8.391, 1.663, 7.31], [3.738, 3.106, 10.228], [6.766, 9.087, 8.786], [2.854, 0.858, 5.983], [1.548, 0.157, 5.31], [4.211, 0.313, 5.267], [0.934, 0.721, 9.828], [0.446, 7.046, 9.656], [7.976, 10.046, 13.976], [1.978, 7.46, 9.442], [0.73, 3.61, 15.353], [2.257, 3.682, 10.448], [4.683, 4.481, 6.82], [9.927, 0.986, 10.454], [6.64, 7.446, 12.076], [5.435, 7.817, 13.132], [9.366, 2.325, 9.71], [3.076, 2.492, 6.058], [6.843, 0.698, 13.722], [6.186, 6.436, 10.9], [6.43, 4.784, 8.702], [0.007, 7.948, 11.001], [9.149, 4.119, 7.715], [7.05, 7.602, 16.753], [2.651, 0.53, 7.593], [6.198, 6.834, 15.554], [9.586, 7.378, 6.701], [9.504, 0.503, 5.276], [8.792, 3.213, 5.276], [6.974, 1.133, 5.086], [4.094, 1.819, 11.144], [6.045, 9.573, 6.431], [4.886, 0.413, 11.415], [5.433, 1.809, 6.973], [8.686, 4.574, 6.221], [7.409, 1.968, 12.866], [7.461, 3.574, 12.763], [2.858, 7.562, 16.541], [1.196, 0.878, 8.227], [7.245, 4.061, 11.229], [10.424, 8.464, 5.804], [8.534, 2.382, 20.226], [1.896, 5.159, 19.782], [1.44, 2.51, 20.235], [9.651, 3.037, 16.61], [10.177, 1.318, 22.099], [3.211, 3.494, 19.753], [5.051, 7.55, 20.314], [6.557, 4.097, 18.392], [8.702, 10.477, 16.1], [10.283, 5.253, 19.778], [10.176, 8.651, 19.555], [6.482, 8.963, 19.719], [6.677, 5.096, 23.487], [8.379, 5.466, 20.195], [4.928, 9.048, 23.852], [4.481, 5.136, 19.854], [4.928, 7.68, 22.381], [5.008, 9.51, 18.365], [3.173, 3.846, 21.901], [6.677, 6.564, 22.093], [10.18, 3.846, 21.904], [10.176, 5.095, 23.49], [3.175, 1.317, 22.096], [10.301, 1.788, 19.308], [4.924, 3.799, 23.852], [1.43, 9.045, 23.853], [6.675, 7.201, 18.271], [10.176, 6.565, 22.097], [4.938, 2.424, 20.246], [1.429, 3.798, 23.864], [1.426, 0.988, 23.914], [8.427, 0.992, 23.913], [3.373, 0.462, 16.016], [8.423, 6.243, 23.911], [6.684, 3.844, 21.904], [4.928, 0.99, 23.906], [5.666, 1.76, 17.536], [4.927, 2.43, 22.38], [6.684, 9.094, 21.898], [10.483, 2.423, 13.531], [1.426, 7.68, 22.378], [1.426, 6.242, 23.911], [8.428, 7.682, 22.379], [3.18, 6.745, 19.783], [1.829, 6.468, 15.92], [0.72, 1.805, 17.39], [1.483, 1.29, 14.355], [1.414, 7.735, 20.263], [10.177, 10.342, 23.484], [5.202, 0.033, 16.773], [0.256, 10.459, 19.551], [3.681, 3.429, 15.201], [3.179, 6.566, 22.097], [6.679, 10.345, 23.483], [10.179, 9.094, 21.897], [8.64, 1.492, 17.555], [6.709, 2.146, 19.301], [8.347, 8.16, 20.21], [1.426, 2.433, 22.388], [8.429, 2.434, 22.386], [3.176, 10.341, 23.483], [8.432, 3.8, 23.862], [3.238, 3.101, 17.848], [10.392, 6.787, 18.378], [3.176, 5.094, 23.488], [6.68, 1.316, 22.093], [7.113, 0.231, 19.442], [4.929, 6.242, 23.914], [8.43, 9.048, 23.854], [6.505, 5.59, 19.66], [3.176, 9.093, 21.896], [3.532, 7.053, 17.869], [6.953, 9.22, 16.481], [2.504, 8.124, 11.362], [4.13, 5.881, 14.345], [1.808, 9.92, 14.869], [3.971, 8.236, 15.447], [0.365, 5.481, 10.265], [1.781, 8.785, 16.699], [8.975, 3.993, 13.3], [10.447, 7.565, 16.427], [9.686, 8.488, 12.976], [2.308, 5.957, 12.079], [2.387, 2.321, 16.255], [8.104, 4.216, 16.036], [0.991, 3.912, 12.589], [5.817, 3.432, 16.028], [8.313, 5.619, 14.577], [6.472, 1.168, 15.26], [8.457, 6.957, 16.307], [10.27, 9.416, 15.133], [10.048, 3.87, 18.447], [7.874, 6.925, 12.995], [2.232, 5.014, 14.234]]}, "structure_after_r2SCAN": {"cell_angstrom": [10.5, 10.5, 29.0], "elements": "O Si Si Si O O O Si O O O O O O O Si O O Si Si O O Si O O Si O O Si O Si O Si O Si O O O Si O O O O O Si Si O O O Si O O O O Si O O Si O O O O O Si O Si O Si Si Si O O O O O Hf O Hf O O Hf Hf Hf Hf Hf O O O Hf O O O O Hf O Hf O O O O O O O O O O O O O Hf O Hf Hf O Hf Hf O O O O Hf Hf O O O Hf O O Hf O Hf Hf Hf O O O Hf O O O O Hf O O O Gd O Zr O O O O Zr Gd O Zr O O Gd Zr O O O O O Gd", "tags": "1110101001101010110001001000111010000111111011110110101010000101001110101111211111112121212222212212122212221221222111112111222111222211221221211111111111111111111111", "positions_angstrom": [[1.501, 8.986, 13.113], [7.22, 9.896, 10.082], [4.75, 7.248, 14.465], [6.634, 8.382, 7.344], [5.373, 0.321, 12.838], [3.826, 2.789, 8.659], [6.201, 0.616, 10.353], [9.465, 2.589, 8.112], [0.504, 2.255, 7.648], [8.783, 10.332, 10.111], [9.394, 9.356, 17.349], [0.215, 10.23, 7.605], [7.109, 8.884, 11.37], [9.564, 5.928, 5.924], [3.967, 9.74, 10.905], [0.152, 10.073, 5.97], [10.04, 6.746, 14.299], [9.212, 1.804, 14.921], [8.408, 1.641, 5.675], [4.251, 2.934, 7.119], [5.741, 6.997, 7.346], [10.052, 1.085, 12.033], [5.97, 5.375, 7.267], [7.142, 5.053, 6.203], [6.452, 4.473, 13.751], [5.689, 0.572, 5.937], [8.088, 7.968, 6.801], [10.138, 7.206, 8.235], [1.393, 4.848, 11.198], [4.658, 4.412, 10.599], [6.128, 4.967, 10.285], [8.391, 1.663, 7.31], [3.692, 3.181, 10.199], [6.766, 9.087, 8.786], [2.854, 0.858, 5.983], [1.548, 0.157, 5.31], [4.211, 0.313, 5.267], [0.916, 0.71, 9.824], [0.443, 7.06, 9.626], [7.894, 10.134, 13.841], [1.998, 7.382, 9.403], [0.545, 3.72, 15.187], [2.201, 3.742, 10.345], [4.683, 4.481, 6.82], [9.902, 0.974, 10.437], [6.494, 7.524, 11.984], [5.156, 7.72, 12.951], [9.36, 2.326, 9.708], [3.076, 2.492, 6.058], [6.744, 0.766, 13.595], [6.134, 6.525, 10.773], [6.43, 4.784, 8.702], [0.008, 8.025, 10.901], [9.149, 4.119, 7.715], [6.941, 7.854, 16.581], [2.651, 0.53, 7.593], [6.052, 7.095, 15.435], [9.586, 7.378, 6.701], [9.504, 0.503, 5.276], [8.792, 3.213, 5.276], [6.974, 1.133, 5.086], [4.038, 1.917, 11.144], [6.045, 9.573, 6.431], [4.839, 0.504, 11.283], [5.433, 1.809, 6.973], [8.686, 4.574, 6.221], [7.286, 2.04, 12.728], [7.362, 3.644, 12.691], [2.724, 7.726, 16.39], [1.196, 0.878, 8.227], [7.198, 4.144, 11.162], [10.424, 8.464, 5.804], [8.33, 2.682, 19.98], [1.722, 5.485, 19.506], [1.274, 2.851, 19.97], [9.45, 3.211, 16.44], [10.002, 1.675, 21.808], [3.031, 3.845, 19.456], [4.882, 7.878, 20.054], [6.376, 4.434, 18.236], [8.588, 10.647, 15.936], [10.101, 5.469, 19.56], [10.027, 8.928, 19.328], [6.31, 9.271, 19.445], [6.502, 5.454, 23.196], [8.23, 5.78, 20.001], [4.754, 9.406, 23.561], [4.307, 5.45, 19.681], [4.754, 8.038, 22.09], [4.82, 9.75, 18.119], [2.998, 4.204, 21.61], [6.502, 6.922, 21.802], [10.006, 4.204, 21.613], [10.002, 5.453, 23.199], [3.0, 1.675, 21.805], [10.119, 2.042, 19.137], [4.749, 4.157, 23.561], [1.255, 9.403, 23.562], [6.576, 7.456, 18.095], [10.001, 6.923, 21.806], [4.725, 2.755, 19.975], [1.254, 4.156, 23.573], [1.251, 1.346, 23.623], [8.252, 1.349, 23.622], [3.262, 0.639, 15.882], [8.249, 6.601, 23.62], [6.509, 4.202, 21.613], [4.753, 1.347, 23.615], [5.469, 2.151, 17.286], [4.753, 2.788, 22.089], [6.51, 9.451, 21.607], [10.375, 2.497, 13.424], [1.252, 8.038, 22.087], [1.251, 6.6, 23.62], [8.253, 8.04, 22.088], [3.025, 7.047, 19.547], [1.648, 6.645, 15.838], [0.573, 2.047, 17.259], [1.343, 1.385, 14.258], [1.289, 8.07, 19.992], [10.002, 10.7, 23.193], [5.116, 0.363, 16.607], [0.114, 10.731, 19.315], [3.387, 3.444, 14.841], [3.004, 6.924, 21.806], [6.505, 10.703, 23.192], [10.004, 9.452, 21.606], [8.529, 1.671, 17.391], [6.493, 2.482, 19.055], [8.181, 8.503, 19.964], [1.252, 2.791, 22.097], [8.254, 2.792, 22.094], [3.001, 10.699, 23.192], [8.257, 4.158, 23.571], [3.136, 3.568, 17.507], [10.208, 7.029, 18.201], [3.001, 5.452, 23.197], [6.506, 1.674, 21.802], [6.854, 0.558, 19.124], [4.754, 6.6, 23.623], [8.256, 9.406, 23.563], [6.344, 5.899, 19.513], [3.002, 9.451, 21.605], [3.517, 7.195, 17.636], [6.835, 9.469, 16.366], [2.55, 8.175, 11.285], [4.076, 5.827, 14.628], [1.752, 10.026, 14.73], [3.714, 8.366, 15.167], [0.276, 5.52, 10.241], [1.668, 8.961, 16.597], [8.875, 4.061, 13.21], [10.325, 7.744, 16.274], [9.604, 8.667, 12.826], [2.278, 5.97, 12.008], [2.198, 2.452, 16.098], [7.976, 4.458, 15.92], [0.879, 3.94, 12.465], [5.337, 3.954, 15.841], [8.268, 5.75, 14.432], [6.388, 1.251, 15.11], [8.336, 7.242, 16.05], [10.19, 9.561, 14.976], [9.851, 4.1, 18.232], [7.729, 7.057, 12.917], [2.012, 5.176, 14.149]]}, "run_times": ["melt and quench of 2 cells with the learned potential PET-MAD, 64 runs (166 atoms): 2,068 to 4,930 s each on 4 vCPUs (AMD EPYC, Intel Xeon).", "r²SCAN relaxation in VASP, 128 runs (166 atoms): 1,004 to 11,550 s each on 16 vCPUs (AMD EPYC, Intel Xeon).", "HSE06 single point in VASP, 4 runs (166 atoms): 1,607 to 2,056 s each on 16 vCPUs (AMD EPYC, Intel Xeon)."]}